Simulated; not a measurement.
{"formula": "Zn2WO4", "space_group": "C2/c", "property": "point defect", "of": {"defect": "F on O's site", "site": ["O", "8f", 0.1512, 0.2948, 0.676]}, "method": {"name": "r²SCAN supercell at one k-point, searched from several starting structures in PBEsol, corrected for its size, and set against HSE06's band edges", "program": "VASP 6.6.1, with our DFT code for the band edges and the permittivity, and pydefect 0.10.1 for the correction"}, "notes": ["A charge more negative than −1 would be unusual for this defect, and isn't counted. Its last electrons may be trapped on the host's atoms beside it. Whether a charge more negative than −1 is stable isn't known, since that turns on an energy that this method can't give.", "The remaining notes are on the crystal's structure and ground state.", "The gap in r²SCAN is typically 20 to 30% too narrow, by our tests."], "caution": "Some of these results are doubtful; see the notes after them.", "values": {"host_band_gap_eV": 1.87, "stable_charges": [1, 0, -1], "further_charges_may_be_stable": true, "transition_levels": [{"charges": "+1/0", "above_valence_band_eV": 0.82, "below_conduction_band_eV": 1.05}, {"charges": "0/-1", "above_valence_band_eV": 1.01, "below_conduction_band_eV": 0.86}], "formation_energy_with_fermi_level_at_valence_band_top_eV": {"+1": 0.12, "0": 0.94, "-1": 1.96}, "formation_energy_with_fermi_level_in_mid_gap_eV": 0.94, "growth_for_these_energies": {"favours_the_defect": "most", "chemical_potentials_from_elements_at_0_K_eV": {"F": -3.85, "O": -3.21}, "in_equilibrium_with": ["the phases into which the crystal would decompose, in its place", "elemental W", "solid ZnO from the Materials Project", "solid Zn₂W₃O₈ from our own calculations", "solid ZnF₂ from the Materials Project"]}, "unpaired_electrons": {"+1": 0, "0": 1, "-1": 0}}, "structure": {"cell": {"a": 7.924, "b": 10.906, "c": 4.787, "beta": 115.23}, "sites": [["Zn", "8f", 0.1433, 0.1192, 0.4662], ["W", "4e", 0, 0.6029, 0.25], ["O", "8f", 0.1522, 0.4502, 0.1577], ["O", "8f", 0.1512, 0.2948, 0.676]], "relaxed_in": "r²SCAN", "starting_structure": "a calculated one from the Open Quantum Materials Database"}, "ground_state": {"method": "r²SCAN", "program": "our DFT code", "energy_above_hull_meV_per_atom": 92, "magnetic_order": "none"}, "notes_on_the_results": {"notes": ["Charges from +1 to −3 were calculated, in a supercell of 70 atoms whose images lie 10.2 Å apart. There, at one mean-value k-point, away from Γ, VASP relaxed 20 defect structures with PBEsol, and then, with r²SCAN, the best at each charge that the defect held. A relaxation stops, often at its first step in the second functional, once it is predicted to gain under 4 meV more in the first or 8 meV in the second, and that gain is counted. One that runs out of steps may have up to 50 meV left. The size correction (after Kumagai and Oba) uses a static permittivity of 13 to 31 by axis. Of two sites it is on the one that is lowest at a charge of +1, by 0.17 eV in PBEsol. Its other charges were started only there, and on another site its levels may differ.", "Aligned by the mean electrostatic potential, HSE06's valence-band top lies 0.14 eV below r²SCAN's, and its conduction-band bottom 0.36 eV above r²SCAN's, whose gap is 1.37 eV with the supercell's settings. These values leave out spin–orbit coupling, which narrows the ground state's gap by 0.05 eV. Unless it is said below, a deep level stays put while those edges move, so its depth changes by that edge's shift.", "At a charge of +1, it has 1 W at 1.91 Å, where O had 1 W at 1.78 Å and 1 Zn at 2.15 Å (of which 1 Zn is now 2.51 Å away). At a charge of 0, with one unpaired electron and 79% of the atoms' spin on one W, it has 1 W at 2.01 Å and 2 Zn at 2.27 to 2.37 Å, where O had 1 W at 1.78 Å and 2 Zn at 2.15 to 2.22 Å. At a charge of −1, it has 1 W at 2.07 Å and 2 Zn at 2.22 to 2.43 Å, where O had 1 W at 1.78 Å and 2 Zn at 2.15 to 2.22 Å. At a charge of −2, with one unpaired electron and 75% of the atoms' spin on two W, it has 1 W at 2.11 Å and 2 Zn at 2.19 to 2.35 Å, where O had 1 W at 1.78 Å and 2 Zn at 2.15 to 2.22 Å.", "These energies put the crystal 92 meV per atom above its competing phases of other formulas, so it is taken as level with them, which narrows the chemical potentials' range or fixes them.", "At a charge of −1 the defect can capture a hole from the valence-band top, which frees 1.01 eV. Its luminescence isn't settled, since with the atoms held the charge of 0 didn't stay on the defect, so these numbers are only for information. The atoms then move, by 7.4 amu^½ Å in mass-weighted distance, and give 0.93 eV to phonons, so the emission peaks at 0.08 eV. Of that relaxation, 0.13 eV is the correction for the cell's size, mostly for the ions' polarisation beyond it. The motion and its forces are only those within the cell. By the forces that set off that motion, the phonons' mean energy is 21 meV, and so the Huang–Rhys factor is 44. That makes the band 0.33 eV wide at half its height in the cold, and 0.53 eV at 300 K. The two states' parabolas cross 0.00 eV up, which is the classical barrier to capture without light. Any error in HSE06's gap passes into these energies.", "These numbers aren't settled, and are only for information. With the Fermi level at the valence-band top, the formation energy came out at 3.30 eV at a charge of −2 and 5.71 eV at −3. Counted from the valence-band top, the runs put the level (−1/−2) at 1.34 eV.", "F₂ and O₂ are taken as no richer than at 1000 K and 1 bar, and all else is at 0 K. No growth is in equilibrium with so unstable a crystal. Its own atoms' chemical potentials are on average 0.09 eV higher than those that are used, and one element's may be many times that, which would shift the formation energies, but not the levels.", "The charge 0 is stable by only 0.10 eV, which is within this method's error, so it may not be stable at all. Only the nearest neighbours are listed, so longer bonds may be left out."], "on_the_method": {"known_error": "Twenty donors' levels were 0.15 eV from measured ones on average, but the seven deeper than 0.1 eV were 0.4 off and the worst 1.4; formation energies were 0.5 eV off for Schottky and Frenkel pairs, nearly all in halides, and a like calculation of neutral oxygen vacancies was 0.8 eV off."}}, "run_times": {"this_property": ["Our DFT code, r²SCAN single point (14 atoms, 60 k-points): 7 s on 4 vCPUs (AMD EPYC).", "Our DFT code, HSE06 single point with band energies (14 atoms, 90 k-points, bands at 4 k-points): 2.4 min on 16 vCPUs (AMD EPYC).", "Our DFT code, r²SCAN single point with band energies (14 atoms, 96 k-points, bands at 4 k-points): 11 s on 4 vCPUs (AMD EPYC).", "Our DFT code, r²SCAN DFPT Γ-point phonons, permittivity and Born charges with their ground state (14 atoms, 144 k-points, further k-points of its own for the field's response): 2.7 min on 16 vCPUs (AMD EPYC).", "pydefect, finite-size charge corrections, 22 runs: 2 to 3 s each on 4 vCPUs (AMD EPYC), summing to 51 s.", "Its runs, timed or not, include those on the perfect crystal, and any on an element, but not those behind its hull of competing phases."]}}